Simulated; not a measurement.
{"formula": "Eu2Ir2O7", "space_group": "Fd-3m", "property": "Bader charges", "method": {"name": "r²SCAN, with Bader's analysis of the density", "program": "our DFT code", "known_error": "In our tests on over 100 crystals, our DFT code's and VASP's mean charges of an element differed by 0.01 e in the median, and by about 0.3 e at most, in perchlorates, where our DFT code's match a calculation with all the electrons."}, "notes": ["Sites are numbered by element in the order of the structure's list, and are given only where an element's atoms differ by 0.05 e or more.", "A Bader charge is not an oxidation state: in a salt it's usually smaller, and in an alloy it also counts how the atoms share the space.", "Our own script averages the atoms' charges, and gives any maximum of the density on a bond between two like atoms of a non-metal or metalloid to those atoms.", "Electrons between the atoms, as in an electride, count as an atom's unless the density has a maximum there.", "The values leave out spin–orbit coupling.", "The remaining notes are on the crystal's structure and ground state.", "r²SCAN can make the volume of a compound of divalent Eu 5% too small. It also binds trivalent Eu too weakly, by about 0.6 eV for each Eu atom beyond its usual error, in our test against measurement.", "r²SCAN can choose the wrong magnetic order in a metal."], "caution": "The crystal's structure or ground state is in some doubt; see the notes after the results.", "values": {"mean_charges_e": {"Eu": 2.01, "Ir": 1.86, "O": -1.1}, "charges_of_unlike_sites_e": {"O1": -1.33, "O2": -1.07}, "mean_basin_volumes_Å3": {"Eu": 14.9, "Ir": 12.3, "O": 11.7}}, "structure": {"origin_choice": 2, "cell": {"a": 10.294}, "sites": [["Eu", "16c", 0, 0, 0], ["Ir", "16d", 0.5, 0.5, 0.5], ["O", "8a", 0.125, 0.125, 0.125], ["O", "48f", 0.4203, 0.125, 0.125]], "relaxed_in": "r²SCAN", "starting_structure": "a calculated one from the Materials Project"}, "ground_state": {"method": "r²SCAN", "program": "our DFT code", "energy_above_hull_meV_per_atom": 0, "magnetic_order": "ferromagnetic"}, "notes_on_the_results": {"notes": ["The remaining notes are on the crystal's structure and ground state.", "Its Eu has a moment of about 6 μB, which marks it as trivalent, or nearly so. The real trivalent ion has no moment in its ground state, since its orbital moment, which is left out here, cancels its spin. r²SCAN also puts its one empty majority-spin 4f level at or just above the Fermi level, which closes any real gap or makes it far too narrow.", "r²SCAN puts europium's filled 4f states too high, which often closes a gap, and then makes its magnetic order unreliable. In that functional the crystal's electrons nearly fill whole bands, so the real one may well be a semiconductor."]}, "run_times": {"this_property": ["Our DFT code, r²SCAN single point with Bader charges (22 atoms, 432 k-points, spin-polarised): 40 s on 16 vCPUs (AMD EPYC)."]}}